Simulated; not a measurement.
{"formula": "Ga2Se3", "space_group": "Cc", "property": "relaxed structure and ground state", "method": {"name": "vdW-DF2", "program": "VASP 6.6.1", "in_general": "The crystal is relaxed with density functional theory in VASP, a plane-wave PAW code, using vdW-DF2, a nonlocal van der Waals functional, with spin. DFT starts from a learned potential's guess (PET-MAD or PET-OMat) where that lies near the starting structure, and from the starting structure too where the guess goes far. A few collinear magnetic orders are tried wherever a moment survives, and the relaxation keeps the starting symmetry unless such an order lowers it. All this is at 0 K, for perfectly ordered crystals, without zero-point energy, spin–orbit coupling or a Hubbard U. VASP gives the energies, forces and stresses, and our own optimiser moves the atoms and the cell, with the stress corrected for the finite cutoff."}, "structure": {"cell": {"a": 6.983, "b": 12.25, "c": 6.97, "beta": 108.77}, "sites": [["Ga", "4a", 0, 0.0847, 0], ["Ga", "4a", 0.0314, 0.2525, 0.5043], ["Se", "4a", 0.1329, 0.4164, 0.3629], ["Se", "4a", 0.1429, 0.2594, 0.8916], ["Se", "4a", 0.166, 0.0786, 0.3866]], "relaxed_in": "vdW-DF2", "starting_structure": "a measured one from the Crystallography Open Database", "before_relaxation": {"space_group": "Cc", "cell": {"a": 6.66, "b": 11.65, "c": 6.66, "beta": 108.12}, "sites": [["Ga", "4a", 0, 0.0798, 0], ["Ga", "4a", 0.0301, 0.2568, 0.5033], ["Se", "4a", 0.1312, 0.4207, 0.3632], ["Se", "4a", 0.1411, 0.2572, 0.8927], ["Se", "4a", 0.1678, 0.0818, 0.3884]]}}, "values": {"volume_Å3_per_atom": 28.23, "density_g_per_cm3": 4.43, "formation_energy_eV_per_atom": -0.566, "band_gap_eV": 0.53, "least_direct_gap_eV": 0.53, "magnetic_order": "none"}, "measured": ["Measured at an unlisted temperature: a = 6.660 Å, b = 11.650 Å, c = 6.660 Å and β = 108.12° (Acta Crystallographica C 39, 968, 1983; COD 2020137). The relaxed volume is 14.9% larger. In the measured cell, the relaxed fractional coordinates put every atom within 0.06 Å of its measured place."], "notes_on_the_results": {"notes": ["Relaxed Ga₂Se₃: space group Cc, 10 atoms in the primitive cell, 28.23 Å³ per atom, 4.43 g/cm³", "Neighbours: Ga1 has 4 Se at 2.43 to 2.58 Å [GaSe₄ tetrahedron, angles 102 to 118°]. Ga2 has 4 Se (1 at 2.44, 1 at 2.56 and 2 at 2.57 Å) [GaSe₄ tetrahedron, angles 105 to 112°]. Se1 has 2 Ga at 2.43 and 2.44 Å (104° apart). Se2 has 3 Ga (1 at 2.56, 1 at 2.57 and 1 at 2.58 Å). Se3 has 3 Ga (1 at 2.56 and 2 at 2.57 Å). The shortest Ga–Ga distance is 3.84 Å.", "Formation energy: −0.566 eV per atom, from α-Ga (space group Cmce) and trigonal Se (space group P3_121).", "Magnetism: no moments survive from a start with parallel spins.", "Band gap (vdW-DF2): 0.53 eV, direct, at Γ."]}, "run_times": {"this_calculation": ["VASP, vdW-DF2 single point, 2 runs (10 atoms): 63 s (3×3×3 k-mesh, spin-polarised, light settings) and 83 s (80 k-points) on 16 vCPUs.", "The learned potential PET-OMat, finite-difference Hessian to precondition DFT's relaxation (10 atoms): 7 s on 4 vCPUs (AMD EPYC).", "VASP, vdW-DF2 relaxation (10 atoms, 36 k-points, 4 steps): 2.6 min on 16 vCPUs (AMD EPYC).", "VASP, vdW-DF2 single point with band energies (10 atoms, 80 k-points, bands at 151 k-points): 2.9 min on 16 vCPUs (AMD EPYC).", "Together these used 2.1 vCPU-hours."]}}